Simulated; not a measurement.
{"series": "Dopants on 6.25% of the In sites of InP (1.2×10²¹ cm⁻³)", "what_changes": "the dopant", "about": "These values are gathered from the members' own records, and the series may have further members that aren't given here. A pair of members is compared in the methods that have both. The methods disagree on it if two put it in opposite orders, each by more than any stated margin, and it's otherwise too close to tell if one is within that margin. Signs are counted likewise. A percentage is null where the mean size is within the margin. Agreement between methods doesn't show that they're right.", "quantities": [{"quantity": "free electrons for each dopant, with holes negative", "methods_and_checks": ["Plane-wave PAW calculations in VASP 6.6.1 (our patched build) of ordered supercells with the undoped lattice, on r²SCAN's structures (with rVV10 in a layered host), with no spin–orbit coupling. Our own script unfolds their bands onto the host's."], "members": [{"member": "Be", "HSE06": -1.0, "r²SCAN": -1.0, "TASK": -1.0, "LAK": -1.0}, {"member": "B", "HSE06": 0.0, "r²SCAN": 0.0, "TASK": 0.0, "LAK": 0.0}, {"member": "C", "note": "It lowers its site's symmetry to the point group 3m. Another site or form lies close, and the other methods might prefer it. In HSE06, r²SCAN, TASK and LAK it has a moment. In HSE06, TASK and LAK a band edge isn't well defined. In r²SCAN other states lie between the host's edges, so the cell's own gap is narrower.", "HSE06": 0.0, "r²SCAN": 0.0, "TASK": 0.0, "LAK": 0.0}, {"member": "Mg", "HSE06": -1.0, "r²SCAN": -1.0, "TASK": -1.0, "LAK": -1.0}, {"member": "Al", "HSE06": 0.0, "r²SCAN": 0.0, "TASK": 0.0, "LAK": 0.0}, {"member": "Si", "note": "In LAK it mixes so much with the band that its mass is rough.", "HSE06": 1.0, "r²SCAN": 1.0, "TASK": 1.0, "LAK": 1.0}, {"member": "Ca", "HSE06": -1.0, "r²SCAN": -1.0, "TASK": -1.0, "LAK": -1.0}, {"member": "Sc", "HSE06": 0.0, "r²SCAN": 0.0, "TASK": 0.0, "LAK": 0.0}, {"member": "Ga", "HSE06": 0.0, "r²SCAN": 0.0, "TASK": 0.0, "LAK": 0.0}, {"member": "Ge", "note": "In TASK and LAK it has a moment. In HSE06, r²SCAN, TASK and LAK its carriers are neither clearly free nor clearly bound. In HSE06, r²SCAN, TASK and LAK a band edge isn't well defined."}, {"member": "Y", "HSE06": 0.0, "r²SCAN": 0.0, "TASK": 0.0, "LAK": 0.0}, {"member": "Cd", "HSE06": -1.0, "r²SCAN": -1.0, "TASK": -1.0, "LAK": -1.0}, {"member": "Sn", "note": "In TASK and LAK it has a moment. In TASK and LAK its carriers are neither clearly free nor clearly bound. In TASK a band edge isn't well defined.", "HSE06": 1.0, "r²SCAN": 1.0}, {"member": "Hg", "HSE06": -1.0, "r²SCAN": -1.0, "TASK": -1.0, "LAK": -1.0}, {"member": "Tl", "HSE06": 0.0, "r²SCAN": 0.0, "TASK": 0.0, "LAK": 0.0}, {"member": "Pb", "note": "In HSE06, r²SCAN, TASK and LAK it has a moment. In HSE06, r²SCAN, TASK and LAK its carriers are neither clearly free nor clearly bound. In HSE06, r²SCAN, TASK and LAK a band edge isn't well defined."}], "agreement": {"margin": 0.15, "all methods": {"on_each_member's_sign": {"agree": 7, "disagree": 0, "too_close_to_tell": 7}, "on_each_pair's_order": {"agree": 59, "disagree": 0, "too_close_to_tell": 32}}, "r²SCAN against HSE06": {"on_each_member's_sign": {"agree": 7, "disagree": 0, "too_close_to_tell": 7}, "on_each_pair's_order": {"agree": 59, "disagree": 0, "too_close_to_tell": 32}, "mean_difference": 0.0, "mean_absolute_difference_as_percent_of_the_mean_size": 0.0, "mean_absolute_difference_in_changes_between_members_as_percent_of_their_mean_size": 0.0}, "TASK against HSE06": {"on_each_member's_sign": {"agree": 6, "disagree": 0, "too_close_to_tell": 7}, "on_each_pair's_order": {"agree": 47, "disagree": 0, "too_close_to_tell": 31}, "mean_difference": 0.0, "mean_absolute_difference_as_percent_of_the_mean_size": 0.0, "mean_absolute_difference_in_changes_between_members_as_percent_of_their_mean_size": 0.0}, "LAK against HSE06": {"on_each_member's_sign": {"agree": 6, "disagree": 0, "too_close_to_tell": 7}, "on_each_pair's_order": {"agree": 47, "disagree": 0, "too_close_to_tell": 31}, "mean_difference": 0.0, "mean_absolute_difference_as_percent_of_the_mean_size": 0.0, "mean_absolute_difference_in_changes_between_members_as_percent_of_their_mean_size": 0.0}}}, {"quantity": "the change in the gap between the host's band edges, at the undoped lattice, in eV", "methods_and_checks": ["Plane-wave PAW calculations in VASP 6.6.1 (our patched build) of ordered supercells with the undoped lattice, on r²SCAN's structures (with rVV10 in a layered host), with no spin–orbit coupling. Our own script unfolds their bands onto the host's. None of these functionals has the carriers' dynamical screening, which narrows a real doped crystal's gap, and only the hybrid has part of their exchange. The gap's narrowing by carriers missed our check: for Si in β-Ga₂O₃ and Zn in GaAs, HSE06 gave only about 12% of that inferred from measurements, and the meta-GGAs about 5%. For 11 isovalent dopants in tetrahedral hosts and In₂O₃, HSE06's change of gap, with the lattice free, always had the measured sign, and a median error of 0.02 eV, or 18% (15 to 34% in the meta-GGAs). It missed our check on the differences between one host's dopants. The array's shape matters. For 147 dopants in two shapes of cell, scaled to one concentration, r²SCAN's change of gap differed by a median of 0.012 eV (28% of it), and for one in ten by over 0.04 eV, or more than its own size. The edges are the host's own, at Γ and at Γ, and each is the mean of any states that the dopant splits, at one k-point of the cell. Its own states, a split-off one or another valley may lie further into the gap."], "members": [{"member": "Be", "HSE06": -0.014, "r²SCAN": 0.025, "TASK": 0.004, "LAK": -0.005}, {"member": "B", "HSE06": -0.225, "r²SCAN": -0.229, "TASK": -0.306, "LAK": -0.282}, {"member": "C", "note": "It lowers its site's symmetry to the point group 3m. Another site or form lies close, and the other methods might prefer it. In HSE06, r²SCAN, TASK and LAK it has a moment. In HSE06, TASK and LAK a band edge isn't well defined. In r²SCAN other states lie between the host's edges, so the cell's own gap is narrower.", "r²SCAN": -0.424}, {"member": "Mg", "HSE06": 0.085, "r²SCAN": 0.116, "TASK": 0.125, "LAK": 0.103}, {"member": "Al", "HSE06": 0.059, "r²SCAN": 0.064, "TASK": 0.078, "LAK": 0.051}, {"member": "Si", "note": "In LAK it mixes so much with the band that its mass is rough.", "HSE06": -0.121, "r²SCAN": -0.087, "TASK": -0.117, "LAK": -0.115}, {"member": "Ca", "HSE06": 0.151, "r²SCAN": 0.163, "TASK": 0.155, "LAK": 0.141}, {"member": "Sc", "HSE06": 0.29, "r²SCAN": 0.291, "TASK": 0.29, "LAK": 0.267}, {"member": "Ga", "HSE06": -0.037, "r²SCAN": -0.04, "TASK": -0.048, "LAK": -0.047}, {"member": "Ge", "note": "In TASK and LAK it has a moment. In HSE06, r²SCAN, TASK and LAK its carriers are neither clearly free nor clearly bound. In HSE06, r²SCAN, TASK and LAK a band edge isn't well defined."}, {"member": "Y", "HSE06": 0.265, "r²SCAN": 0.261, "TASK": 0.257, "LAK": 0.242}, {"member": "Cd", "HSE06": -0.033, "r²SCAN": -0.012, "TASK": -0.018, "LAK": -0.023}, {"member": "Sn", "note": "In TASK and LAK it has a moment. In TASK and LAK its carriers are neither clearly free nor clearly bound. In TASK a band edge isn't well defined.", "HSE06": -0.159, "r²SCAN": -0.116, "LAK": -0.145}, {"member": "Hg", "HSE06": -0.145, "r²SCAN": -0.126, "TASK": -0.151, "LAK": -0.153}, {"member": "Tl", "HSE06": -0.11, "r²SCAN": -0.113, "TASK": -0.173, "LAK": -0.145}, {"member": "Pb", "note": "In HSE06, r²SCAN, TASK and LAK it has a moment. In HSE06, r²SCAN, TASK and LAK its carriers are neither clearly free nor clearly bound. In HSE06, r²SCAN, TASK and LAK a band edge isn't well defined."}], "agreement": {"margin": 0.01, "all methods": {"on_each_member's_sign": {"agree": 12, "disagree": 1}, "on_each_pair's_order": {"agree": 73, "disagree": 2, "too_close_to_tell": 3}}, "HSE06 against r²SCAN": {"on_each_member's_sign": {"agree": 12, "disagree": 1}, "on_each_pair's_order": {"agree": 74, "disagree": 1, "too_close_to_tell": 3}, "mean_difference": -0.0147, "mean_absolute_difference_as_percent_of_the_mean_size": 13.3, "mean_absolute_difference_in_changes_between_members_as_percent_of_their_mean_size": 11.1}, "LAK against r²SCAN": {"on_each_member's_sign": {"agree": 12, "disagree": 0, "too_close_to_tell": 1}, "on_each_pair's_order": {"agree": 75, "disagree": 0, "too_close_to_tell": 3}, "mean_difference": -0.0237, "mean_absolute_difference_as_percent_of_the_mean_size": 18.7, "mean_absolute_difference_in_changes_between_members_as_percent_of_their_mean_size": 7.2}, "TASK against r²SCAN": {"on_each_member's_sign": {"agree": 11, "disagree": 0, "too_close_to_tell": 1}, "on_each_pair's_order": {"agree": 65, "disagree": 1}, "mean_difference": -0.0181, "mean_absolute_difference_as_percent_of_the_mean_size": 17.2, "mean_absolute_difference_in_changes_between_members_as_percent_of_their_mean_size": 15.8}}}, {"quantity": "the change in the gap once the lattice is free, in eV", "methods_and_checks": ["Plane-wave PAW calculations in VASP 6.6.1 (our patched build) of ordered supercells with the undoped lattice, on r²SCAN's structures (with rVV10 in a layered host), with no spin–orbit coupling. Our own script unfolds their bands onto the host's. None of these functionals has the carriers' dynamical screening, which narrows a real doped crystal's gap, and only the hybrid has part of their exchange. The gap's narrowing by carriers missed our check: for Si in β-Ga₂O₃ and Zn in GaAs, HSE06 gave only about 12% of that inferred from measurements, and the meta-GGAs about 5%. For 11 isovalent dopants in tetrahedral hosts and In₂O₃, HSE06's change of gap, with the lattice free, always had the measured sign, and a median error of 0.02 eV, or 18% (15 to 34% in the meta-GGAs). It missed our check on the differences between one host's dopants. The array's shape matters. For 147 dopants in two shapes of cell, scaled to one concentration, r²SCAN's change of gap differed by a median of 0.012 eV (28% of it), and for one in ten by over 0.04 eV, or more than its own size. The edges are the host's own, at Γ and at Γ, and each is the mean of any states that the dopant splits, at one k-point of the cell. Its own states, a split-off one or another valley may lie further into the gap. To that is added the undoped host's change of gap, in r²SCAN, under the strain that would free the doped cell."], "members": [{"member": "Be", "HSE06": 0.16, "r²SCAN": 0.199, "TASK": 0.178, "LAK": 0.169}, {"member": "B", "HSE06": 0.024, "r²SCAN": 0.02, "TASK": -0.057, "LAK": -0.033}, {"member": "C", "note": "It lowers its site's symmetry to the point group 3m. Another site or form lies close, and the other methods might prefer it. In HSE06, r²SCAN, TASK and LAK it has a moment. In HSE06, TASK and LAK a band edge isn't well defined. In r²SCAN other states lie between the host's edges, so the cell's own gap is narrower.", "r²SCAN": -0.224}, {"member": "Mg", "HSE06": 0.11, "r²SCAN": 0.142, "TASK": 0.15, "LAK": 0.129}, {"member": "Al", "HSE06": 0.144, "r²SCAN": 0.149, "TASK": 0.163, "LAK": 0.136}, {"member": "Si", "note": "In LAK it mixes so much with the band that its mass is rough.", "HSE06": -0.057, "r²SCAN": -0.023, "TASK": -0.053, "LAK": -0.051}, {"member": "Ca", "HSE06": 0.061, "r²SCAN": 0.073, "TASK": 0.064, "LAK": 0.05}, {"member": "Sc", "HSE06": 0.282, "r²SCAN": 0.283, "TASK": 0.282, "LAK": 0.259}, {"member": "Ga", "HSE06": 0.047, "r²SCAN": 0.044, "TASK": 0.036, "LAK": 0.036}, {"member": "Ge", "note": "In TASK and LAK it has a moment. In HSE06, r²SCAN, TASK and LAK its carriers are neither clearly free nor clearly bound. In HSE06, r²SCAN, TASK and LAK a band edge isn't well defined."}, {"member": "Y", "HSE06": 0.187, "r²SCAN": 0.182, "TASK": 0.179, "LAK": 0.164}, {"member": "Cd", "HSE06": -0.022, "r²SCAN": -0.001, "TASK": -0.007, "LAK": -0.012}, {"member": "Sn", "note": "In TASK and LAK it has a moment. In TASK and LAK its carriers are neither clearly free nor clearly bound. In TASK a band edge isn't well defined.", "HSE06": -0.217, "r²SCAN": -0.173, "LAK": -0.203}, {"member": "Hg", "HSE06": -0.133, "r²SCAN": -0.115, "TASK": -0.14, "LAK": -0.141}, {"member": "Tl", "HSE06": -0.133, "r²SCAN": -0.136, "TASK": -0.196, "LAK": -0.168}, {"member": "Pb", "note": "In HSE06, r²SCAN, TASK and LAK it has a moment. In HSE06, r²SCAN, TASK and LAK its carriers are neither clearly free nor clearly bound. In HSE06, r²SCAN, TASK and LAK a band edge isn't well defined."}], "agreement": {"margin": 0.01, "all methods": {"on_each_member's_sign": {"agree": 11, "disagree": 1, "too_close_to_tell": 1}, "on_each_pair's_order": {"agree": 73, "disagree": 2, "too_close_to_tell": 3}}, "HSE06 against r²SCAN": {"on_each_member's_sign": {"agree": 12, "disagree": 0, "too_close_to_tell": 1}, "on_each_pair's_order": {"agree": 75, "disagree": 1, "too_close_to_tell": 2}, "mean_difference": -0.0147, "mean_absolute_difference_as_percent_of_the_mean_size": 14.4, "mean_absolute_difference_in_changes_between_members_as_percent_of_their_mean_size": 12.6}, "LAK against r²SCAN": {"on_each_member's_sign": {"agree": 11, "disagree": 1, "too_close_to_tell": 1}, "on_each_pair's_order": {"agree": 75, "disagree": 1, "too_close_to_tell": 2}, "mean_difference": -0.0238, "mean_absolute_difference_as_percent_of_the_mean_size": 20.1, "mean_absolute_difference_in_changes_between_members_as_percent_of_their_mean_size": 8.0}, "TASK against r²SCAN": {"on_each_member's_sign": {"agree": 10, "disagree": 1, "too_close_to_tell": 1}, "on_each_pair's_order": {"agree": 62, "disagree": 1, "too_close_to_tell": 3}, "mean_difference": -0.0182, "mean_absolute_difference_as_percent_of_the_mean_size": 19.2, "mean_absolute_difference_in_changes_between_members_as_percent_of_their_mean_size": 19.7}}}, {"quantity": "the Fermi level's depth into the valence band, in eV", "methods_and_checks": ["Plane-wave PAW calculations in VASP 6.6.1 (our patched build) of ordered supercells with the undoped lattice, on r²SCAN's structures (with rVV10 in a layered host), with no spin–orbit coupling. Our own script unfolds their bands onto the host's. The rise of the absorption edge, or of the Fermi level over the valence edge, missed our check: for 10 donors in oxides and GaN, HSE06's was always above the measured one, by a median of 0.24 eV, or 82%, and the meta-GGAs' by 0.23 to 0.29 eV. It had the right order in 39 of the 41 pairs of one lab's samples that differ by over 0.05 eV. Between two shapes of cell, for 120 donors and acceptors in r²SCAN, the dopant's effect on the Fermi level differed by a median of 0.006 eV (2% of its depth), and for one in ten by over 0.04 eV (9%). Its effect on the mass differed by under 4% of the mass for nine in ten."], "members": [{"member": "Be", "HSE06": 0.279, "r²SCAN": 0.261, "TASK": 0.274, "LAK": 0.249}, {"member": "Mg", "HSE06": 0.271, "r²SCAN": 0.252, "TASK": 0.263, "LAK": 0.239}, {"member": "Ca", "HSE06": 0.231, "r²SCAN": 0.206, "TASK": 0.217, "LAK": 0.193}, {"member": "Cd", "HSE06": 0.266, "r²SCAN": 0.249, "TASK": 0.259, "LAK": 0.232}, {"member": "Hg", "HSE06": 0.256, "r²SCAN": 0.241, "TASK": 0.249, "LAK": 0.22}], "agreement": {"margin": 0.03, "all methods": {"on_each_member's_sign": {"agree": 5, "disagree": 0}, "on_each_pair's_order": {"agree": 3, "disagree": 0, "too_close_to_tell": 7}}, "r²SCAN against HSE06": {"on_each_member's_sign": {"agree": 5, "disagree": 0}, "on_each_pair's_order": {"agree": 3, "disagree": 0, "too_close_to_tell": 7}, "mean_difference": -0.0188, "mean_absolute_difference_as_percent_of_the_mean_size": 7.2, "mean_absolute_difference_in_changes_between_members_as_percent_of_their_mean_size": null}, "TASK against HSE06": {"on_each_member's_sign": {"agree": 5, "disagree": 0}, "on_each_pair's_order": {"agree": 3, "disagree": 0, "too_close_to_tell": 7}, "mean_difference": -0.0082, "mean_absolute_difference_as_percent_of_the_mean_size": 3.1, "mean_absolute_difference_in_changes_between_members_as_percent_of_their_mean_size": null}, "LAK against HSE06": {"on_each_member's_sign": {"agree": 5, "disagree": 0}, "on_each_pair's_order": {"agree": 3, "disagree": 0, "too_close_to_tell": 7}, "mean_difference": -0.034, "mean_absolute_difference_as_percent_of_the_mean_size": 13.0, "mean_absolute_difference_in_changes_between_members_as_percent_of_their_mean_size": null}}}, {"quantity": "the holes' optical mass, in free electron masses", "methods_and_checks": ["Plane-wave PAW calculations in VASP 6.6.1 (our patched build) of ordered supercells with the undoped lattice, on r²SCAN's structures (with rVV10 in a layered host), with no spin–orbit coupling. Our own script unfolds their bands onto the host's. The masses missed our check against measured plasma energies: for 10 pairs of host and dopant, HSE06's median error was 32%, and the meta-GGAs' 19 to 34%. In HSE06, Mo in In₂O₃ got no mass, and counts as a miss. P in Ge was within 1%, Sn in In₂O₃ about 10% too light, C in GaAs 45% too heavy, and Nb in SrTiO₃ 65% too light. Two labs' masses for Al in ZnO themselves differ by a factor of 1.8. Between two shapes of cell, for 120 donors and acceptors in r²SCAN, the dopant's effect on the Fermi level differed by a median of 0.006 eV (2% of its depth), and for one in ten by over 0.04 eV (9%). Its effect on the mass differed by under 4% of the mass for nine in ten."], "members": [{"member": "Be", "HSE06": 0.53, "r²SCAN": 0.555, "TASK": 0.533, "LAK": 0.588}, {"member": "Mg", "HSE06": 0.542, "r²SCAN": 0.569, "TASK": 0.552, "LAK": 0.606}, {"member": "Ca", "HSE06": 0.671, "r²SCAN": 0.741, "TASK": 0.719, "LAK": 0.795}, {"member": "Cd", "HSE06": 0.517, "r²SCAN": 0.541, "TASK": 0.523, "LAK": 0.578}, {"member": "Hg", "HSE06": 0.505, "r²SCAN": 0.528, "TASK": 0.511, "LAK": 0.565}], "agreement": {"margin": 0.05, "all methods": {"on_each_member's_sign": {"agree": 5, "disagree": 0}, "on_each_pair's_order": {"agree": 4, "disagree": 0, "too_close_to_tell": 6}}, "r²SCAN against HSE06": {"on_each_member's_sign": {"agree": 5, "disagree": 0}, "on_each_pair's_order": {"agree": 4, "disagree": 0, "too_close_to_tell": 6}, "mean_difference": 0.0338, "mean_absolute_difference_as_percent_of_the_mean_size": 6.1, "mean_absolute_difference_in_changes_between_members_as_percent_of_their_mean_size": 27.2}, "TASK against HSE06": {"on_each_member's_sign": {"agree": 5, "disagree": 0}, "on_each_pair's_order": {"agree": 4, "disagree": 0, "too_close_to_tell": 6}, "mean_difference": 0.0146, "mean_absolute_difference_as_percent_of_the_mean_size": 2.6, "mean_absolute_difference_in_changes_between_members_as_percent_of_their_mean_size": 26.3}, "LAK against HSE06": {"on_each_member's_sign": {"agree": 5, "disagree": 0}, "on_each_pair's_order": {"agree": 4, "disagree": 0, "too_close_to_tell": 6}, "mean_difference": 0.0734, "mean_absolute_difference_as_percent_of_the_mean_size": 13.3, "mean_absolute_difference_in_changes_between_members_as_percent_of_their_mean_size": 38.1}}}, {"quantity": "the holes' optical mass over that of the undoped host's rigid bands with as many, less one, in %", "methods_and_checks": ["Plane-wave PAW calculations in VASP 6.6.1 (our patched build) of ordered supercells with the undoped lattice, on r²SCAN's structures (with rVV10 in a layered host), with no spin–orbit coupling. Our own script unfolds their bands onto the host's. Between two shapes of cell, for 120 donors and acceptors in r²SCAN, the dopant's effect on the Fermi level differed by a median of 0.006 eV (2% of its depth), and for one in ten by over 0.04 eV (9%). Its effect on the mass differed by under 4% of the mass for nine in ten."], "members": [{"member": "Be", "HSE06": 3.0, "r²SCAN": 4.0, "TASK": 4.0, "LAK": 3.0}, {"member": "Mg", "HSE06": 5.0, "r²SCAN": 7.0, "TASK": 7.0, "LAK": 6.0}, {"member": "Ca", "HSE06": 30.0, "r²SCAN": 39.0, "TASK": 40.0, "LAK": 40.0}, {"member": "Cd", "HSE06": 0.0, "r²SCAN": 1.0, "TASK": 2.0, "LAK": 2.0}, {"member": "Hg", "HSE06": -2.0, "r²SCAN": -1.0, "TASK": -1.0, "LAK": -1.0}], "agreement": {"margin": 8.0, "all methods": {"on_each_member's_sign": {"agree": 1, "disagree": 0, "too_close_to_tell": 4}, "on_each_pair's_order": {"agree": 4, "disagree": 0, "too_close_to_tell": 6}}, "r²SCAN against HSE06": {"on_each_member's_sign": {"agree": 1, "disagree": 0, "too_close_to_tell": 4}, "on_each_pair's_order": {"agree": 4, "disagree": 0, "too_close_to_tell": 6}, "mean_difference": 2.8, "mean_absolute_difference_as_percent_of_the_mean_size": null, "mean_absolute_difference_in_changes_between_members_as_percent_of_their_mean_size": 24.6}, "TASK against HSE06": {"on_each_member's_sign": {"agree": 1, "disagree": 0, "too_close_to_tell": 4}, "on_each_pair's_order": {"agree": 4, "disagree": 0, "too_close_to_tell": 6}, "mean_difference": 3.2, "mean_absolute_difference_as_percent_of_the_mean_size": null, "mean_absolute_difference_in_changes_between_members_as_percent_of_their_mean_size": 27.5}, "LAK against HSE06": {"on_each_member's_sign": {"agree": 1, "disagree": 0, "too_close_to_tell": 4}, "on_each_pair's_order": {"agree": 4, "disagree": 0, "too_close_to_tell": 6}, "mean_difference": 2.8, "mean_absolute_difference_as_percent_of_the_mean_size": null, "mean_absolute_difference_in_changes_between_members_as_percent_of_their_mean_size": 30.4}}}, {"quantity": "the rise of the vertical absorption edge with holes, at the undoped lattice, in eV", "methods_and_checks": ["Plane-wave PAW calculations in VASP 6.6.1 (our patched build) of ordered supercells with the undoped lattice, on r²SCAN's structures (with rVV10 in a layered host), with no spin–orbit coupling. Our own script unfolds their bands onto the host's. None of these functionals has the carriers' dynamical screening, which narrows a real doped crystal's gap, and only the hybrid has part of their exchange. The rise of the absorption edge, or of the Fermi level over the valence edge, missed our check: for 10 donors in oxides and GaN, HSE06's was always above the measured one, by a median of 0.24 eV, or 82%, and the meta-GGAs' by 0.23 to 0.29 eV. It had the right order in 39 of the 41 pairs of one lab's samples that differ by over 0.05 eV."], "members": [{"member": "Be", "HSE06": 0.487, "r²SCAN": 0.503, "TASK": 0.48, "LAK": 0.439}, {"member": "Mg", "HSE06": 0.577, "r²SCAN": 0.585, "TASK": 0.589, "LAK": 0.537}, {"member": "Ca", "HSE06": 0.603, "r²SCAN": 0.586, "TASK": 0.573, "LAK": 0.529}, {"member": "Cd", "HSE06": 0.455, "r²SCAN": 0.454, "TASK": 0.443, "LAK": 0.404}, {"member": "Hg", "HSE06": 0.333, "r²SCAN": 0.332, "TASK": 0.3, "LAK": 0.263}], "agreement": {"margin": 0.03, "all methods": {"on_each_member's_sign": {"agree": 5, "disagree": 0}, "on_each_pair's_order": {"agree": 9, "disagree": 0, "too_close_to_tell": 1}}, "r²SCAN against HSE06": {"on_each_member's_sign": {"agree": 5, "disagree": 0}, "on_each_pair's_order": {"agree": 9, "disagree": 0, "too_close_to_tell": 1}, "mean_difference": 0.001, "mean_absolute_difference_as_percent_of_the_mean_size": 1.8, "mean_absolute_difference_in_changes_between_members_as_percent_of_their_mean_size": 11.3}, "TASK against HSE06": {"on_each_member's_sign": {"agree": 5, "disagree": 0}, "on_each_pair's_order": {"agree": 9, "disagree": 0, "too_close_to_tell": 1}, "mean_difference": -0.014, "mean_absolute_difference_as_percent_of_the_mean_size": 3.8, "mean_absolute_difference_in_changes_between_members_as_percent_of_their_mean_size": 17.1}, "LAK against HSE06": {"on_each_member's_sign": {"agree": 5, "disagree": 0}, "on_each_pair's_order": {"agree": 9, "disagree": 0, "too_close_to_tell": 1}, "mean_difference": -0.0566, "mean_absolute_difference_as_percent_of_the_mean_size": 11.5, "mean_absolute_difference_in_changes_between_members_as_percent_of_their_mean_size": 13.6}}}, {"quantity": "the lattice's mean linear strain over the dopants' density, in Å³", "methods_and_checks": [{"for": ["Be", "B", "C", "Mg", "Al", "Ca", "Sc", "Ga", "Ge", "Y", "Cd", "Hg", "Tl", "Pb"], "about": "r²SCAN in VASP 6.6.1 (our patched build): the stress of an ordered supercell, relaxed at the undoped lattice, over the host's stiffness. Against measured lattices, for 17 dopants in Si, Ge, diamond, GaAs, GaSb and two oxides, the median error in the strain over the dopants' density was 0.25 Å³, or 9%, with every sign right, which passed our check. In those oxides, Nb's in SrTiO₃ was 1% too large, and Sn's in In₂O₃ 37% too small. It has no layered host."}, {"for": ["Si", "Sn"], "about": "r²SCAN in VASP 6.6.1 (our patched build): the stress of an ordered supercell, relaxed at the undoped lattice, over the host's stiffness. Against measured lattices, for 17 dopants in Si, Ge, diamond, GaAs, GaSb and two oxides, the median error in the strain over the dopants' density was 0.25 Å³, or 9%, with every sign right, which passed our check. In those oxides, Nb's in SrTiO₃ was 1% too large, and Sn's in In₂O₃ 37% too small. It has no layered host. "}], "members": [{"member": "Be", "r²SCAN": -8.1}, {"member": "B", "r²SCAN": -11.6}, {"member": "C", "note": "It lowers its site's symmetry to the point group 3m. Another site or form lies close, and the other methods might prefer it. In HSE06, r²SCAN, TASK and LAK it has a moment. In HSE06, TASK and LAK a band edge isn't well defined. In r²SCAN other states lie between the host's edges, so the cell's own gap is narrower.", "r²SCAN": -9.32}, {"member": "Mg", "r²SCAN": -1.18}, {"member": "Al", "r²SCAN": -3.95}, {"member": "Si", "note": "In LAK it mixes so much with the band that its mass is rough.", "r²SCAN": -2.98}, {"member": "Ca", "r²SCAN": 4.22}, {"member": "Sc", "r²SCAN": 0.38}, {"member": "Ga", "r²SCAN": -3.91}, {"member": "Ge", "note": "In TASK and LAK it has a moment. In HSE06, r²SCAN, TASK and LAK its carriers are neither clearly free nor clearly bound. In HSE06, r²SCAN, TASK and LAK a band edge isn't well defined.", "r²SCAN": -1.33}, {"member": "Y", "r²SCAN": 3.65}, {"member": "Cd", "r²SCAN": -0.5}, {"member": "Sn", "note": "In TASK and LAK it has a moment. In TASK and LAK its carriers are neither clearly free nor clearly bound. In TASK a band edge isn't well defined.", "r²SCAN": 2.7}, {"member": "Hg", "r²SCAN": -0.52}, {"member": "Tl", "r²SCAN": 1.08}, {"member": "Pb", "note": "In HSE06, r²SCAN, TASK and LAK it has a moment. In HSE06, r²SCAN, TASK and LAK its carriers are neither clearly free nor clearly bound. In HSE06, r²SCAN, TASK and LAK a band edge isn't well defined.", "r²SCAN": 4.0}]}, {"quantity": "the scattering potential for holes, in eV Å³", "methods_and_checks": ["Plane-wave PAW calculations in VASP 6.6.1 (our patched build) of ordered supercells with the undoped lattice, on r²SCAN's structures (with rVV10 in a layered host), with no spin–orbit coupling. Our own script unfolds their bands onto the host's. The array folds host states near the valence edge onto each other, and the dopant's self-consistent potential mixes them. The scattering potential is the root-mean-square matrix element between those that first become nearly level, about 0.25 eV from the edge and 0.76 Å⁻¹ apart, times the cell's volume. Where a second band is nearly level at the same wavevector, the mean includes the element with it too, which may be zero by symmetry. In the Born approximation the rate of scattering between them goes as its square. It isn't a mobility, and says nothing of scattering between other states. It's left out where the dopant mixes them strongly with further levels. It hasn't been checked against measurements."], "members": [{"member": "Be", "HSE06": 6.0, "r²SCAN": 4.0}, {"member": "Mg", "HSE06": 22.0, "r²SCAN": 23.0, "TASK": 24.0, "LAK": 24.0}, {"member": "Ca", "HSE06": 34.0, "r²SCAN": 40.0, "TASK": 42.0, "LAK": 42.0}, {"member": "Cd", "HSE06": 70.0, "r²SCAN": 69.0, "TASK": 76.0, "LAK": 74.0}, {"member": "Hg", "HSE06": 100.0, "r²SCAN": 100.0, "TASK": 110.0, "LAK": 110.0}], "agreement": {"margin": 10.0, "all methods": {"on_each_member's_sign": {"agree": 4, "disagree": 0, "too_close_to_tell": 1}, "on_each_pair's_order": {"agree": 10, "disagree": 0}}, "r²SCAN against HSE06": {"on_each_member's_sign": {"agree": 4, "disagree": 0, "too_close_to_tell": 1}, "on_each_pair's_order": {"agree": 10, "disagree": 0}, "mean_difference": 0.8, "mean_absolute_difference_as_percent_of_the_mean_size": 4.3, "mean_absolute_difference_in_changes_between_members_as_percent_of_their_mean_size": 7.6}, "TASK against HSE06": {"on_each_member's_sign": {"agree": 4, "disagree": 0}, "on_each_pair's_order": {"agree": 6, "disagree": 0}, "mean_difference": 6.5, "mean_absolute_difference_as_percent_of_the_mean_size": 11.5, "mean_absolute_difference_in_changes_between_members_as_percent_of_their_mean_size": 9.6}, "LAK against HSE06": {"on_each_member's_sign": {"agree": 4, "disagree": 0}, "on_each_pair's_order": {"agree": 6, "disagree": 0}, "mean_difference": 6.0, "mean_absolute_difference_as_percent_of_the_mean_size": 10.6, "mean_absolute_difference_in_changes_between_members_as_percent_of_their_mean_size": 10.4}}}, {"quantity": "the gap between the cell's own filled and empty bands, at the undoped lattice, in eV", "methods_and_checks": ["Plane-wave PAW calculations in VASP 6.6.1 (our patched build) of ordered supercells with the undoped lattice, on r²SCAN's structures (with rVV10 in a layered host), with no spin–orbit coupling. Our own script unfolds their bands onto the host's. It's over the k-points that were run, and counts the dopant's own bands. It's negative where they overlap, and isn't given where the carriers are clearly free or a band is partly filled. "], "members": [{"member": "B", "HSE06": 1.165, "r²SCAN": 0.847, "TASK": 1.509, "LAK": 1.317}, {"member": "C", "note": "It lowers its site's symmetry to the point group 3m. Another site or form lies close, and the other methods might prefer it. In HSE06, r²SCAN, TASK and LAK it has a moment. In HSE06, TASK and LAK a band edge isn't well defined. In r²SCAN other states lie between the host's edges, so the cell's own gap is narrower.", "HSE06": 0.448, "r²SCAN": 0.205, "TASK": 0.584, "LAK": 0.499}, {"member": "Al", "HSE06": 1.448, "r²SCAN": 1.14, "TASK": 1.892, "LAK": 1.65}, {"member": "Si", "note": "In LAK it mixes so much with the band that its mass is rough."}, {"member": "Sc", "HSE06": 1.679, "r²SCAN": 1.367, "TASK": 2.105, "LAK": 1.865}, {"member": "Ga", "HSE06": 1.356, "r²SCAN": 1.043, "TASK": 1.788, "LAK": 1.558}, {"member": "Ge", "note": "In TASK and LAK it has a moment. In HSE06, r²SCAN, TASK and LAK its carriers are neither clearly free nor clearly bound. In HSE06, r²SCAN, TASK and LAK a band edge isn't well defined."}, {"member": "Y", "HSE06": 1.655, "r²SCAN": 1.337, "TASK": 2.071, "LAK": 1.84}, {"member": "Sn", "note": "In TASK and LAK it has a moment. In TASK and LAK its carriers are neither clearly free nor clearly bound. In TASK a band edge isn't well defined."}, {"member": "Tl", "HSE06": 1.279, "r²SCAN": 0.963, "TASK": 1.641, "LAK": 1.453}, {"member": "Pb", "note": "In HSE06, r²SCAN, TASK and LAK it has a moment. In HSE06, r²SCAN, TASK and LAK its carriers are neither clearly free nor clearly bound. In HSE06, r²SCAN, TASK and LAK a band edge isn't well defined.", "HSE06": -0.075, "r²SCAN": -0.315, "TASK": -0.012, "LAK": 0.042}], "agreement": {"margin": 0.01, "all methods": {"on_each_member's_sign": {"agree": 7, "disagree": 1}, "on_each_pair's_order": {"agree": 28, "disagree": 0}}, "r²SCAN against HSE06": {"on_each_member's_sign": {"agree": 8, "disagree": 0}, "on_each_pair's_order": {"agree": 28, "disagree": 0}, "mean_difference": -0.296, "mean_absolute_difference_as_percent_of_the_mean_size": 26.0, "mean_absolute_difference_in_changes_between_members_as_percent_of_their_mean_size": 4.9}, "TASK against HSE06": {"on_each_member's_sign": {"agree": 8, "disagree": 0}, "on_each_pair's_order": {"agree": 28, "disagree": 0}, "mean_difference": 0.328, "mean_absolute_difference_as_percent_of_the_mean_size": 28.8, "mean_absolute_difference_in_changes_between_members_as_percent_of_their_mean_size": 23.1}, "LAK against HSE06": {"on_each_member's_sign": {"agree": 7, "disagree": 1}, "on_each_pair's_order": {"agree": 28, "disagree": 0}, "mean_difference": 0.159, "mean_absolute_difference_as_percent_of_the_mean_size": 13.9, "mean_absolute_difference_in_changes_between_members_as_percent_of_their_mean_size": 8.3}}}, {"quantity": "the scattering potential for electrons, in eV Å³", "methods_and_checks": ["Plane-wave PAW calculations in VASP 6.6.1 (our patched build) of ordered supercells with the undoped lattice, on r²SCAN's structures (with rVV10 in a layered host), with no spin–orbit coupling. Our own script unfolds their bands onto the host's. The array folds host states near the conduction edge onto each other, and the dopant's self-consistent potential mixes them. The scattering potential is the root-mean-square matrix element between those that first become nearly level, about 0.81 eV from the edge and 1.07 Å⁻¹ apart, times the cell's volume. Where a second band is nearly level at the same wavevector, the mean includes the element with it too, which may be zero by symmetry. In the Born approximation the rate of scattering between them goes as its square. It isn't a mobility, and says nothing of scattering between other states. It's left out where the dopant mixes them strongly with further levels. It hasn't been checked against measurements."], "members": [{"member": "B", "HSE06": 58.0, "r²SCAN": 57.0, "TASK": 48.0, "LAK": 63.0}, {"member": "Al", "HSE06": 11.0, "r²SCAN": 14.0, "TASK": 28.0, "LAK": 8.0}, {"member": "Si", "note": "In LAK it mixes so much with the band that its mass is rough.", "HSE06": 54.0, "r²SCAN": 48.0, "TASK": 32.0, "LAK": 53.0}, {"member": "Sc", "HSE06": 80.0, "r²SCAN": 77.0, "TASK": 76.0, "LAK": 78.0}, {"member": "Ga", "HSE06": 28.0, "r²SCAN": 30.0, "TASK": 24.0, "LAK": 33.0}, {"member": "Y", "HSE06": 81.0, "r²SCAN": 77.0, "TASK": 72.0, "LAK": 74.0}, {"member": "Sn", "note": "In TASK and LAK it has a moment. In TASK and LAK its carriers are neither clearly free nor clearly bound. In TASK a band edge isn't well defined.", "HSE06": 100.0, "r²SCAN": 86.0, "LAK": 96.0}, {"member": "Tl", "HSE06": 59.0, "r²SCAN": 61.0, "TASK": 85.0, "LAK": 75.0}], "agreement": {"margin": 10.0, "all methods": {"on_each_member's_sign": {"agree": 7, "disagree": 0, "too_close_to_tell": 1}, "on_each_pair's_order": {"agree": 17, "disagree": 1, "too_close_to_tell": 10}}, "r²SCAN against HSE06": {"on_each_member's_sign": {"agree": 8, "disagree": 0}, "on_each_pair's_order": {"agree": 22, "disagree": 0, "too_close_to_tell": 6}, "mean_difference": -2.62, "mean_absolute_difference_as_percent_of_the_mean_size": 7.4, "mean_absolute_difference_in_changes_between_members_as_percent_of_their_mean_size": 18.5}, "LAK against HSE06": {"on_each_member's_sign": {"agree": 7, "disagree": 0, "too_close_to_tell": 1}, "on_each_pair's_order": {"agree": 22, "disagree": 0, "too_close_to_tell": 6}, "mean_difference": 1.12, "mean_absolute_difference_as_percent_of_the_mean_size": 9.1, "mean_absolute_difference_in_changes_between_members_as_percent_of_their_mean_size": 23.9}, "TASK against HSE06": {"on_each_member's_sign": {"agree": 7, "disagree": 0}, "on_each_pair's_order": {"agree": 12, "disagree": 1, "too_close_to_tell": 8}, "mean_difference": -0.857, "mean_absolute_difference_as_percent_of_the_mean_size": 24.8, "mean_absolute_difference_in_changes_between_members_as_percent_of_their_mean_size": 63.6}}}]}